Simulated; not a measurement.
{"formula": "Ba8Au2Zn", "space_group": "P1", "property": "orbital make-up of the electronic states", "method": {"name": "r²SCAN, with Löwdin's projections of the states", "program": "our DFT code", "known_error": "In our tests on 61 crystals, our DFT code and VASP agreed within 0.05 eV on a centre and 1 point on a share nine times in ten, but another choice of orbitals often changes a share by 10 to 60% of itself, and typically moves a centre by 0.1 eV, or by 0.3 for an early metal's d and 0.7 for a metal's p."}, "notes": ["Our DFT code projects the states on free atoms' orbitals, made orthogonal by Löwdin's method, and our own script averages over energy, so counts and shares are approximate.", "The values leave out spin–orbit coupling."], "caution": "The crystal's structure or ground state is in some doubt; see the notes after the results.", "values": {"filled_shells": null}, "structure": {"cell": {"a": 7.94, "b": 8.439, "c": 16.467, "alpha": 97.76, "beta": 100.79, "gamma": 95.73}, "sites": [["Ba", "1a", 0, 0, 0], ["Ba", "1a", 0.0043, 0.4945, 0.6188], ["Ba", "1a", 0.3864, 0.8926, 0.5901], ["Ba", "1a", 0.3933, 0.3692, 0.9541], ["Ba", "1a", 0.4235, 0.0555, 0.3665], ["Ba", "1a", 0.4291, 0.5403, 0.2287], ["Ba", "1a", 0.4802, 0.3511, 0.714], ["Ba", "1a", 0.4896, 0.8602, 0.8507], ["Ba", "1a", 0.499, 0.0012, 0.1216], ["Ba", "1a", 0.5081, 0.5057, 0.4901], ["Ba", "1a", 0.8906, 0.3985, 0.085], ["Ba", "1a", 0.8952, 0.8917, 0.464], ["Ba", "1a", 0.9305, 0.5582, 0.8659], ["Ba", "1a", 0.9366, 0.0365, 0.7341], ["Ba", "1a", 0.9672, 0.8521, 0.2216], ["Ba", "1a", 0.9818, 0.3659, 0.3486], ["Au", "1a", 0.1813, 0.1871, 0.1949], ["Au", "1a", 0.2218, 0.7177, 0.3866], ["Au", "1a", 0.6904, 0.686, 0.6919], ["Au", "1a", 0.7315, 0.2152, 0.8845], ["Zn", "1a", 0.214, 0.2127, 0.5215], ["Zn", "1a", 0.6981, 0.7058, 0.0247]], "relaxed_in": "r²SCAN", "starting_structure": "a calculated one from the Alexandria database"}, "ground_state": {"method": "r²SCAN", "program": "our DFT code", "energy_above_hull_meV_per_atom": 60, "magnetic_order": "ferromagnetic", "kind_of_order_is_decided_in_this_method": false}, "notes_on_the_results": {"notes": ["The states at the Fermi level have no result, since this run didn't finish.", "A run for this analysis departs from the ground state's: a moment differs by 0.26 μB. So one of the two isn't converged, or they are in different states. For that reason its figures, which follow, don't count as the crystal's values. Filled states per atom, of the shells that this analysis covers, with their centre, and in brackets their mean energies around the 10% and the 90% mark: Ba 5p, 6.0 electrons at −14.64 eV (−14.92 to −14.37); Au 5d, 9.8 electrons at −4.63 eV (−4.73 to −4.52); Zn 3d, 10.0 electrons at −7.32 eV (−7.37 to −7.29). Energies are from the Fermi level, and states are counted down to −12 eV, or −17 for Ba 5p and Zn 3d. A shell may have gaps between its marks, and a little weight in a distant band can pull either one far out.", "The remaining notes are on the crystal's structure and ground state.", "The crystal's relaxation began in space group Cm with 11 atoms in the primitive cell, and didn't keep that symmetry.", "The magnetic order is undecided, since the orders that were compared may have ended in different structures or states. DFT often gives a metal weak moments that the real one lacks, so this one's may not be real."]}, "run_times": {"this_property": ["Our DFT code, r²SCAN single point with density of states (22 atoms, 75 k-points, 360-point k-mesh for the density of states, spin-polarised): 49 min on 32 vCPUs (Intel Xeon).", "Our DFT code, r²SCAN single point with density of states (22 atoms, 196 k-points, 360-point k-mesh for the density of states, spin-polarised): 4.8 h on 16 vCPUs (AMD EPYC).", "Our DFT code, r²SCAN single point with density of states, with its SCF unconverged (22 atoms, 196 k-points, 360-point k-mesh for the density of states, spin-polarised): 5.0 h on 16 vCPUs (Intel Xeon).", "Our DFT code, r²SCAN single point with density of states, out of memory (22 atoms, 196 k-points, 360-point k-mesh for the density of states, spin-polarised): 4 s on 32 vCPUs (Intel Xeon).", "Our DFT code, r²SCAN single point with density of states, unfinished (22 atoms, 196 k-points, 360-point k-mesh for the density of states, spin-polarised): 5.1 h on 16 vCPUs (AMD EPYC).", "Together these used 265 vCPU-hours."]}}